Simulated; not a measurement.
{"formula": "Ca5Ge3O11", "space_group": "P-1", "property": "point defect", "of": {"defect": "Sb on Ge's site", "site": ["Ge", "2i", 0.2059, 0.2142, 0.0159]}, "method": {"name": "DD-RSH-CAM supercell at one k-point, with the atoms held where r²SCAN left them after a search in PBEsol, and corrected for its size", "program": "Our DFT code for the hybrid's energies, with VASP 6.6.1 for the search and the defect's orbitals, our DFT code for the band gap and the permittivities, and pydefect 0.10.1 for the correction", "known_error": "Seventeen donors' levels were 0.19 eV from measured ones on average, but the six deeper than 0.1 eV were 0.4 off and the worst 1.7. Those checks against measurement, and any on this hybrid's levels in the notes, took its energies from VASP, and weren't repeated with our DFT code's, which are used here."}, "notes": ["Only the nearest neighbours are listed, so longer bonds may be left out.", "In our tests on nine oxides of Zn, Cd or main-group metals, DD-RSH-CAM's gap was always wider than the measured one, by 0.7 eV on average. So this gap may be too wide, and levels may lie nearer one edge or both than is given.", "The remaining notes are on the crystal's structure and ground state.", "The gap in r²SCAN is typically 20 to 30% too narrow, by our tests."], "caution": "Some of these results are doubtful; see the notes after them.", "structure": {"cell": {"a": 6.96, "b": 6.981, "c": 11.019, "alpha": 85.45, "beta": 84.47, "gamma": 77.53}, "sites": [["Ca", "2i", 0.0032, 0.0325, 0.2431], ["Ca", "2i", 0.0747, 0.4506, 0.7536], ["Ca", "2i", 0.2887, 0.7009, 0.0044], ["Ca", "2i", 0.318, 0.6743, 0.4931], ["Ca", "2i", 0.4596, 0.0947, 0.7681], ["Ge", "2i", 0.1939, 0.1828, 0.4636], ["Ge", "2i", 0.2059, 0.2142, 0.0159], ["Ge", "2i", 0.4542, 0.4263, 0.2675], ["O", "2i", 0.0107, 0.6859, 0.8946], ["O", "2i", 0.0251, 0.7118, 0.6051], ["O", "2i", 0.1319, 0.1533, 0.8766], ["O", "2i", 0.1645, 0.1579, 0.621], ["O", "2i", 0.248, 0.5779, 0.2117], ["O", "2i", 0.2834, 0.9664, 0.3873], ["O", "2i", 0.2924, 0.9941, 0.1025], ["O", "2i", 0.3658, 0.3414, 0.4237], ["O", "2i", 0.3742, 0.3612, 0.9633], ["O", "2i", 0.3991, 0.7788, 0.7956], ["O", "2i", 0.4085, 0.4274, 0.6696]], "relaxed_in": "r²SCAN", "starting_structure": "a measured one from the Crystallography Open Database"}, "values": {"host_band_gap_eV": 7.15, "stable_charges": [1, -1], "transition_levels": [{"charges": "+1/-1", "above_valence_band_eV": 4.72, "below_conduction_band_eV": 2.43}]}, "ground_state": {"method": "r²SCAN", "program": "our DFT code", "energy_above_hull_meV_per_atom": 10, "magnetic_order": "none"}, "notes_on_the_results": {"notes": ["Charges from +1 to −1 were calculated, in a supercell of 114 atoms whose images lie 10.9 Å apart. There, at one mean-value k-point, away from Γ, VASP relaxed 13 defect structures with PBEsol, and then, with r²SCAN, the best at each charge that the defect held. A relaxation stops, often at its first step in the second functional, once it is predicted to gain under 4 meV more in the first or 8 meV in the second, and that gain is counted. One that runs out of steps may have up to 50 meV left. The size correction (after Kumagai and Oba) uses a static permittivity of 8.8 to 12.8 by axis. Of three sites it is on the one that is lowest at a charge of +1, by 0.00 and 0.96 eV in PBEsol. Its other charges were started only there, and on another site its levels may differ.", "VASP then ran DD-RSH-CAM on three of the defect's structures and on the perfect cell, with the atoms held. Those are the states that were stable in r²SCAN or might become so, and the hybrid hasn't tested any other charge. The valence-band top is the perfect cell's highest level, moved by r²SCAN's step from its k-point to the true top, and the gap of 7.1 eV is DD-RSH-CAM's by our DFT code. DD-RSH-CAM's share of exact exchange falls from 100% at short range to 32% at long range, which is the inverse of the crystal's electronic permittivity, and is half way between at 0.3 Å. Our DFT code then ran each of VASP's DD-RSH-CAM supercells again, with its own PAW files, starting from VASP's spins, and sought no other spin. The hybrid's energies and forces, the potentials for its size corrections and the perfect cell's levels are all our DFT code's. VASP's runs give only the shapes and heights of the defect's orbitals, which decide whether a state counts, and the atoms' shares of the spin.", "As the Fermi level rises through the gap, the defect's charge goes from +1 to −1. (+1/−1) lies 4.72 eV above the valence-band top and 2.43 eV below the conduction-band bottom. It takes more than one electron at once (negative U), and there the charge 0 lies 0.58 eV higher.", "Counting from the valence-band top, the study from r²SCAN's energies, in HSE06's gap of 5.2 eV, has (+1/−1) at 3.15 eV. That puts (+1/−1) 2.04 eV below HSE06's conduction-band bottom. That study's figures are by VASP.", "At a charge of +1, it has 4 O at 1.89 to 1.94 Å, where Ge had 4 O at 1.75 to 1.78 Å, and lies 0.3 Å off the site, and one O atom has moved 0.9 Å towards the defect's site. At a charge of −1, it has 3 O at 1.99 Å, where Ge had 4 O at 1.75 to 1.78 Å (of which 1 O is now 2.50 Å away), and lies 0.3 Å off the site, and one O atom has moved 0.9 Å away from the defect's site.", "At a charge of −1, DD-RSH-CAM leaves a force of 2.3 eV/Å, net of any in the perfect cell, on an atom, so that state might gain up to some tenths of an eV by relaxing."]}, "run_times": {"this_property": ["Our DFT code, r²SCAN DFPT permittivity and Born charges with their ground state (38 atoms, 18 k-points, further k-points of its own for the field's response): 39 s on 16 vCPUs (AMD EPYC).", "Our DFT code, RPA@r²SCAN dielectric matrix at one q-point with its ground state (38 atoms, 2 k-points, 2,167 empty bands, 100 eV screening cutoff): 2.4 min on 16 vCPUs (AMD EPYC).", "Our DFT code, DD-RSH-CAM single point (38 atoms, 12 k-points): 4.5 min on 16 vCPUs (AMD EPYC).", "Our DFT code, DD-RSH-CAM's screened stand-in single point with band energies (38 atoms, 12 k-points, bands at 2 k-points): 5.6 min on 16 vCPUs (AMD EPYC).", "Our DFT code, r²SCAN single point (38 atoms, 18 k-points): 9 s on 16 vCPUs (AMD EPYC).", "Our DFT code, HSE06 single point with band energies (38 atoms, 12 k-points, bands at 2 k-points): 4.3 min on 16 vCPUs (AMD EPYC).", "Our DFT code, r²SCAN single point with band energies (38 atoms, 48 k-points, bands at 4 k-points): 20 s on 16 vCPUs (AMD EPYC).", "Our DFT code, r²SCAN DFPT Γ-point phonons, permittivity and Born charges with their ground state (38 atoms, 18 k-points, further k-points of its own for the field's response): 2.5 min on 16 vCPUs (AMD EPYC).", "pydefect, finite-size charge corrections, 16 runs: 2 to 5 s each on 4 vCPUs, summing to 47 s.", "Our DFT code, DD-RSH-CAM single point of a supercell, 4 runs (114 atoms, 1 k-point): from 9.4 min to 18 min (spin-polarised) on 4 vCPUs (Intel Xeon), summing to 46 min.", "Its runs, timed or not, include those on the perfect crystal, and the semilocal search for the defect's structures."]}}